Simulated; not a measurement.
{"formula": "ZnGeN2", "space_group": "Pna2_1", "property": "point defect", "of": {"defect": "Al on Ge's site"}, "method": {"name": "r²SCAN supercell at one k-point, searched from several starting structures in PBEsol, relaxed in VASP, given its energies by single points in our DFT code, corrected for its size, and set against HSE06's band edges", "program": "VASP 6.6.1 for the supercells' structures, with our DFT code for their energies, our DFT code for the band edges and the permittivity, and pydefect 0.10.1 for the correction", "known_error": "Twenty-four acceptors' levels were 0.26 eV from measured ones on average, and mostly too deep, and localised holes were up to 0.8 eV too deep; formation energies were 0.5 eV off for Schottky and Frenkel pairs, nearly all in halides, and a like calculation of neutral oxygen vacancies was 0.8 eV off. All those tests but the oxygen vacancies' had VASP's energies for the supercells, and not our DFT code's. The cells weren't relaxed again in our DFT code, which would usually change the energies only slightly."}, "notes": ["Charges from +1 to −1 were calculated, in a supercell of 64 atoms whose images lie 9.9 Å apart. There, at one k-point, VASP relaxed seven defect structures with PBEsol, and then, with r²SCAN, the best at each charge that the defect held. A relaxation stops, often at its first step in the second functional, once it is predicted to gain under 4 meV more in the first or 8 meV in the second, and that gain is counted. One that runs out of steps may have up to 50 meV left. The size correction (after Kumagai and Oba) uses a static permittivity of 9.6 to 10.5 by axis.", "The remaining notes are on the crystal's structure and ground state.", "The gap in r²SCAN is typically 20 to 30% too narrow, by our tests."], "caution": "Some of these results are doubtful; see the notes after them.", "values": {"host_band_gap_eV": 3.25, "stable_charges": [0, -1], "further_charges_may_be_stable": true, "transition_levels": [{"charges": "0/-1", "above_valence_band_eV": null, "below_conduction_band_eV": null}], "formation_energy_with_fermi_level_at_valence_band_top_eV": {"0": 2.35, "-1": 2.63}, "formation_energy_with_fermi_level_in_mid_gap_eV": 1.01, "growth_for_these_energies": {"chemical_potentials_from_elements_at_0_K_eV": {"Al": -2.59, "Ge": 0.0}, "in_equilibrium_with": ["elemental Ge", "elemental Zn", "solid AlN from the Materials Project"]}, "unpaired_electrons": {"0": 1, "-1": 0}}, "structure": {"cell": {"a": 5.447, "b": 6.425, "c": 5.187}, "sites": [["Zn", "4a", 0.0837, 0.1245, 0], ["Ge", "4a", 0.0766, 0.6254, 0.0009], ["N", "4a", 0.0661, 0.61, 0.3596], ["N", "4a", 0.0979, 0.1403, 0.393]], "relaxed_in": "r²SCAN", "starting_structure": "a measured one from the Crystallography Open Database"}, "ground_state": {"method": "r²SCAN", "program": "our DFT code", "energy_above_hull_meV_per_atom": 0, "magnetic_order": "none"}, "notes_on_the_results": {"notes": ["Aligned by the mean electrostatic potential, HSE06's valence-band top lies 0.63 eV below r²SCAN's, and its conduction-band bottom 0.28 eV above r²SCAN's, whose gap is 2.34 eV with the supercell's settings. Unless it is said below, a deep level stays put while those edges move, so its depth changes by that edge's shift.", "The formation energies and levels are from single points in our DFT code with r²SCAN, at the same k-point, on the structures that VASP relaxed: the perfect cell's and the defect's at charges of +1 and −1, and also as the trapped hole distorts it. The elements' energies are our DFT code's too, as the chemical potentials are. The structures, the spins, the orbitals that decide which states count and the relaxation that follows a capture are VASP's. So are r²SCAN's own gap and band edges above.", "At the level (0/−1) the hole is localised on a single N (one with 1 Al, 1 Ge and 2 Zn neighbours), though it is at the point of spreading. Its energy is taken from the orbital that it empties, in the distorted cell with that orbital filled, since r²SCAN would spread it out, and moves with the valence-band top from r²SCAN to HSE06. In our tests holes that spread this far over their neighbours came out 0.2 to 0.3 eV too deep in a cell of the usual size. It isn't known whether the defect can turn positive, since no starting structure put a second hole into the first one's distortion.", "At a charge of −1, it has 4 N at 1.86 Å, where Ge had 4 N at 1.86 Å. At a charge of 0 the defect has the localised hole. 44% of its orbital is on one N, with 16% in all on two Zn nearby. The N's bond to Ge, of 1.83 Å, lengthens by 0.07 Å, its bond to Al, of 1.86 Å, lengthens by 0.08 Å, and its 2 bonds to Zn, of 2.00 Å, lengthen by between 0.13 and 0.20 Å.", "By these energies the crystal can't form from N₂ at 1000 K and 1 bar (−1.03 eV for N), so the growth that needs the least of that gas is taken, whether or not it is the best.", "With the Fermi level less than 0.62 eV below the conduction-band bottom its energy is below zero, so it would form until it had pushed the Fermi level back.", "At a charge of 0 the hole is no deeper than so loose a carrier can come out too deep, so it may not be localised at all. Only the nearest neighbours are listed, so longer bonds may be left out. HSE06 often makes so wide a gap too narrow, by a few tenths of an eV or, in the widest, by over 2 eV, so levels may lie further from one edge or both than is given, and one just inside the true gap may be missed. The edges' error also passes into the formation energies of charged states, and of those with a shallow or localised carrier.", "With two or more holes, this defect may have a lower structure than the search found, since the atoms around it can then bond or move in more ways than were tried. So the values that this is likeliest to change aren't given, and the others are for the structures that were found."]}, "run_times": {"this_property": ["Our DFT code, r²SCAN single point, 5 runs: from 8 s (16 atoms, 54 k-points) to 72 s (64 atoms, 1 k-point, charged cell) on 4 vCPUs, summing to 3.0 min.", "Our DFT code, HSE06 single point (16 atoms, 54 k-points): 57 s on 16 vCPUs (Intel Xeon).", "Our DFT code, r²SCAN single point with band energies, 2 runs (16 atoms, 108 k-points): 27 s (bands at 14 k-points) and 30 s (bands at 4 k-points) on 4 vCPUs (Intel Xeon).", "Our DFT code, r²SCAN DFPT Γ-point phonons, permittivity and Born charges with their ground state (16 atoms, 96 k-points, 800-point k-mesh for the field's response in a reduced basis): 14 min on 16 vCPUs (AMD EPYC).", "pydefect, finite-size charge corrections, 10 runs: 2 to 4 s each on 4 vCPUs, summing to 22 s.", "Its runs, timed or not, include those on the perfect crystal, and any on an element, but not those behind its hull of competing phases."]}}